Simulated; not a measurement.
{"step": "CO* → C* + O*", "covered_by": "Si*, 24 in the cell, or 15.7 a nm²", "face": "TaSi₂(10-12)", "about": "Part of a network of reactions for the thermal atomic layer deposition of TaSi2 on itself. The slab was cut from the crystal at rev-vdW-DF2's lattice (a = 4.800, c = 6.586 Å), and is 7.6 Å thick, with its lowest 52% of atoms held and Si outermost. In rev-vdW-DF2 it had the lowest surface energy of 24 endings of 6 low-index faces that aren't polar, each in its smallest cell, at chemical potentials midway between those of the film's equilibria with its two neighbouring solids. In rev-vdW-DF2's tests of this slab with Cl, CO and an adatom, a finer k-mesh than the energies' moved an energy of adsorption by up to 0.009 eV (0.6%), a wider cell (where the site was the same) by 0.01 eV (0.7%), and more held layers by 0.06 eV (3.8%), where the percentages are of those energies' mean size.", "method": "Plane-wave PAW DFT in our DFT code. rev-vdW-DF2 made the structures and vibrations, from starts that learned potentials proposed, and r²SCAN+rVV10, optB88-vdW and RPBE are single points on those structures. optB88-vdW is close kin to rev-vdW-DF2, so their agreement shows little. RPBE has no dispersion, so it binds large fragments too weakly, to the slab and to each other. A star marks what is adsorbed. Energies are electronic, with no zero-point energy unless they say so. PET-MAD ran with D3 dispersion. The slab is Ta27Si60, with its lowest 45 atoms held, in a cell of 1.53 nm² by 25 Å, with a dipole correction. Its k-mesh is 2×2 shifted for structures and 3×3 shifted for energies, which are extrapolated from a Gaussian smearing of 0.2 eV. Each energy had a search for lower electronic states. rev-vdW-DF2's also tested for a magnet, and the other methods have spin only where it found one. In a bond or a structure the slab's atoms are marked (s) and the layer's (l), and z is from the slab's highest atom under the layer alone. Atoms count as bonded within 1.22 times the sum of their covalent radii plus 0.1 Å, and hollows of different stacking aren't told apart. Wavenumbers are with the slab held still, so by the reduced mass the stretch of a bond to one of its atoms is too low, by up to about half where that atom is much the lighter. The layer is held still too, so the stretch of a heavy atom's bond to one of its light atoms can be several times too low. The layer serves as the surface. Its atoms stay near their places in the lowest arrangement found in which all touch the slab, and none of the slab's moves by over about 1.8 Å. Each energy is taken against that layer alone. Whatever the equation names is added to the whole layer. Whether such a layer would form, or last at a process's temperature, isn't tested here. Each reactant and product is at its lowest found, in a cell of its own with the whole layer.", "the_layer_alone_in_rev-vdW-DF2": {"copies_by_their_bonds": {"Si to 1 Si": 7, "Si to 1 Si and 1 Ta": 4, "Si to 2 Si and 1 Ta": 4, "Si to 3 Si and 1 Ta": 3, "no bond to the slab": 2, "Si to 1 Si and 2 Ta": 2, "Si to 3 Si and 2 Ta": 1, "Si to 2 Si and 2 Ta": 1}, "contacts_of_bonding_length_between_copies": {"Si–Si": 36}, "it_rebuilds_the_face": "It moves atoms of the slab by up to about 1.6 Å."}, "search": "The learned potential PET-MAD began 18 scans and 40 guesses with the bonds half made, and refined the lowest. DFT tried 2 of its lowest paths, and a lower one may exist. Moves between sites are taken to be faster than the step.", "known_errors": ["Against 15 barriers of small molecules on Ru, Rh, Ir and NiAl, derived from measurements (three are those of functionals that match molecular beams, one of them RPBE), the mean absolute error was 0.41 eV (46% of the mean size) in rev-vdW-DF2, 0.50 (55%) in r²SCAN+rVV10, 0.35 (39%) in optB88-vdW and 0.16 (18%) in RPBE. On average rev-vdW-DF2 put the 7 from the gas 0.56 eV (77%) too low, the 5 splittings on the surface 0.29 eV (31%) too low and the 3 recombinations 0.28 eV (22%) too high. In rev-vdW-DF2, 29 differences between them of over 0.2 eV (0.87 on average) were 58% off, and 86% had the right sign. So rev-vdW-DF2 missed our pass mark (0.2 eV and 25%, with differences under 50% off and 85% right in sign). RPBE met it. Trends between faces are barely tested. No measured case had a halogen, a precursor or a large ligand, or was on Mo or a silicide.", "That check is of clean faces. Among spectators only two values were checked, water's binding among O on Ru and CO's barrier to burning among O on Rh (with 0.44 of a layer, against the measured 0.5), and the mean absolute error was 0.18 eV (20% of the mean size) in rev-vdW-DF2, 0.33 (37%) in r²SCAN+rVV10, 0.18 (21%) in optB88-vdW and 0.27 (30%) in RPBE. These are too few for a pass.", "A lower arrangement may exist. A fragment that is no step's reactant has seldom had such a start.", "Of 161 random states and tops on covered faces, a search twice as long from another seed found one lower by over 0.1 eV for 29 (18%), by 1.12 eV at most, and only a higher one for 25. It found one for 1 of the 2 that had none.", "In 14 random cases with no spin in the narrower cells, VASP's r²SCAN+rVV10 gave the saddles' heights over their two ends within 0.008 eV of this program's on average (1.0% of their mean size), and 0.04 eV at worst."], "outcome": "The top is a saddle that was converged on DFT's forces, with a negative curvature along its mode. DFT relaxations from its two sides gave the structures before and after it. Those could stop at 0.05 eV/Å, so either may be a shelf and no true minimum.", "top_above_the_reactants_eV": {"covered": {"rev-vdW-DF2": 0.64, "r²SCAN+rVV10": 0.57, "optB88-vdW": 0.59, "RPBE": 1.02, "range": "0.45 eV, 64% of their mean size (0.07 eV without RPBE)"}, "clean": {"rev-vdW-DF2": 1.03, "r²SCAN+rVV10": 1.12, "optB88-vdW": 1.01, "RPBE": 1.42}}, "top_above_the_free_molecule_eV": {"covered": {"rev-vdW-DF2": -0.32, "r²SCAN+rVV10": -0.43, "optB88-vdW": -0.38, "RPBE": 0.43, "range": "0.86 eV, 221% of their mean size (0.11 eV without RPBE)", "signs": "differ, but only by RPBE's"}, "clean": {"rev-vdW-DF2": -0.4, "r²SCAN+rVV10": -0.38, "optB88-vdW": -0.37, "RPBE": 0.39}}, "top_above_the_products_eV": {"covered": {"rev-vdW-DF2": 2.01, "r²SCAN+rVV10": 2.39, "optB88-vdW": 1.97, "RPBE": 1.98, "range": "0.42 eV, 20% of their mean size (0.42 eV without RPBE)"}, "clean": {"rev-vdW-DF2": 1.97, "r²SCAN+rVV10": 2.12, "optB88-vdW": 2.11, "RPBE": 1.86}}, "reaction_energy_eV": {"covered": {"rev-vdW-DF2": -1.37, "r²SCAN+rVV10": -1.82, "optB88-vdW": -1.39, "RPBE": -0.96, "range": "0.86 eV, 62% of their mean size (0.45 eV without RPBE)", "signs": "agree"}, "clean": {"rev-vdW-DF2": -0.95, "r²SCAN+rVV10": -1.0, "optB88-vdW": -1.1, "RPBE": -0.44}}, "rise_of_the_top_from_the_clean_face_eV": {"rev-vdW-DF2": 0.08, "r²SCAN+rVV10": -0.05, "optB88-vdW": -0.02, "RPBE": 0.03, "range": "0.13 eV, of values near zero (0.13 eV without RPBE)", "signs": "differ"}, "rates": {"about": "By transition-state theory, at kT/h over the highest in free energy of the top and the two sides, with no tunnelling, diffusion or count of equivalent paths. Where two fragments meet, a constant is per site, and is to be multiplied by both coverages. The adsorbate's atoms vibrate harmonically on a rigid slab, with imaginary modes and those under 50 cm⁻¹ raised to that, which understates the entropy of what is loosely bound. They leave out the layer's own vibrations and the entropy of its arrangements.", "°C": [200, 300, 400], "forward": {"rev-vdW-DF2_zero_point_change_to_the_top_eV": -0.03, "rev-vdW-DF2_prefactor_over_the_top_at_300_°C_per_s": "8.3e+11", "log10_rate_constant_per_s": {"rev-vdW-DF2": [5.4, 6.6, 7.4], "r²SCAN+rVV10": [6.2, 7.2, 7.9], "optB88-vdW": [6.0, 7.0, 7.8], "RPBE": [1.4, 3.2, 4.5], "range": [4.8, 4.0, 3.4], "range_without_RPBE": [0.8, 0.6, 0.5]}}, "backward": {"rev-vdW-DF2_zero_point_change_to_the_top_eV": -0.03, "rev-vdW-DF2_prefactor_over_the_top_at_300_°C_per_s": "6.7e+12", "log10_rate_constant_per_s": {"rev-vdW-DF2": [-8.3, -4.6, -2.0], "r²SCAN+rVV10": [-12.4, -8.0, -4.8], "optB88-vdW": [-7.9, -4.3, -1.7], "RPBE": [-8.0, -4.3, -1.7], "range": [4.5, 3.7, 3.1], "range_without_RPBE": [4.5, 3.7, 3.1]}}, "from_the_gas": {"about": "Of an ideal gas that is trapped at every collision, and then either leaves or takes this step, on 15 sites a nm².", "collisions_per_site_and_s_at_10_Pa": [15000.0, 14000.0, 13000.0], "log10_chance_per_collision": {"rev-vdW-DF2": [-1.2, -1.7, -2.0], "r²SCAN+rVV10": [-0.3, -0.7, -1.2], "optB88-vdW": [-0.6, -1.1, -1.5], "RPBE": [-9.0, -8.2, -7.5], "range": [8.7, 7.5, 6.3], "range_without_RPBE": [0.9, 1.0, 0.8]}}}, "in_rev-vdW-DF2": {"apart": {"CO*": "C to 2 Si", "C*": "C to 3 Si", "O*": "O to 2 Si"}, "along_the_path": {"before": {"eV_against_the_top_on_the_structures_mesh": -0.32, "parting_C1–O2_Å": 1.45, "bonded": "C to 3 Si; O to 1 Si"}, "top": {"eV_against_the_top_on_the_structures_mesh": 0.0, "parting_C1–O2_Å": 1.57, "bonded": "C to 3 Si; O to 2 Si"}, "after": {"eV_against_the_top_on_the_structures_mesh": -1.77, "parting_C1–O2_Å": 2.77, "bonded": "C to 3 Si; O to 2 Si"}}, "at_the_top": {"bonds_to_the_slab_Å": {"C1–Si(l)": [1.82, 1.89], "C1–Si(s)": [1.94], "O2–Si(l)": [1.84, 2.03]}, "own_bonds_Å": {"C1–O2": 1.57}, "bader_charge_e": -2.79, "bader_charges_e": {"C1": -1.58, "O2": -1.21}, "work_function_eV": {"the_layer_alone": 4.69, "with_it": 4.7}, "wavenumbers_cm-1": "122 305 399 574 613 820", "structure_Å": "C1 0.00 0.00 1.21; O2 0.14 0.77 2.58; Si(s) 0.08 1.42 -0.11; Si(l) 0.93 -1.46 0.47; Si(l) -1.65 0.02 1.99; Si(l) 0.46 2.49 1.99"}}, "doubts": ["Some of these results are doubtful; see the notes after them."], "notes_on_the_results": {"doubts": ["In rev-vdW-DF2 1 of 5 starts of CO* didn't stay as they were. The lowest of those moved an atom of the surface by 1.6 Å, 0.36 eV above the given state.", "C* moves distant atoms of the slab or the layer by up to 0.73 Å, so its energy may include a change of the face itself.", "In rev-vdW-DF2 1 of 4 starts of C* didn't stay as they were. The lowest of those moved an atom of the surface by 1.7 Å, 0.53 eV below the given state, which may be short-lived.", "C* on the clean face moves an atom of the slab by 0.83 Å, so it doesn't simply lie on the face as that was cut.", "O* moves an atom of the slab or the layer by 1.36 Å, so it doesn't simply lie on the face as that was cut.", "O* on the clean face moves an atom of the slab by 0.77 Å, so it doesn't simply lie on the face as that was cut.", "On a rigid slab the saddle has no imaginary mode, so its lowest one is left out of the rates.", "The top moves an atom of the slab or the layer by 1.13 Å, so it doesn't simply lie on the face as that was cut.", "The layer itself may not last. In rev-vdW-DF2 a structure of it in which a copy rose out of contact with the slab lay 0.34 eV lower, and was set aside."]}, "run_times": ["a search for a fragment's layers with the learned potential PET-MAD (120 atoms): 3,167 s on 16 vCPUs (AMD EPYC).", "anneals by molecular dynamics, and relaxations with a learned potential, and not DFT (111 atoms): 125 s on one shared H100.", "relaxations with a learned potential, and not DFT (111 atoms): 2 s on one shared H100.", "rev-vdW-DF2 relaxation of a slab in our DFT code, 5 runs (111 atoms): 98 to 199 s each on 16 vCPUs (AMD EPYC, Intel Xeon).", "rev-vdW-DF2 single point on a slab in our DFT code, with a search for lower electronic states, 4 runs (111 to 113 atoms): 102 to 689 s each on 16 vCPUs (AMD EPYC, Intel Xeon).", "a search for a fragment's poses with the learned potential PET-MAD (113 atoms): 436 s on 16 vCPUs (Intel Xeon).", "a search for a step's saddles with the learned potential PET-MAD, 2 runs (113 atoms): 2,016 to 2,184 s each on 16 vCPUs (Intel Xeon).", "rev-vdW-DF2 search for a saddle and its ends in our DFT code, with the learned potential PET-MAD choosing the steps (113 atoms): 868 s on 16 vCPUs (AMD EPYC).", "r²SCAN+rVV10 single point on a slab in our DFT code, with a search for lower electronic states, 2 runs (111 to 113 atoms): 198 to 210 s each on 16 vCPUs (AMD EPYC).", "optB88-vdW single point on a slab in our DFT code, with a search for lower electronic states, 2 runs (111 to 113 atoms): 65 to 78 s each on 16 vCPUs (AMD EPYC).", "RPBE single point on a slab in our DFT code, with a search for lower electronic states, 2 runs (111 to 113 atoms): 93 to 111 s each on 16 vCPUs (Intel Xeon).", "rev-vdW-DF2 force constants of an adsorbate by finite differences in our DFT code (113 atoms): 420 s on 16 vCPUs (Intel Xeon)."]}